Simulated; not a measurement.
{"material": "amorphous SiO₂/largely crystalline HfO₂ with an oxide layer of 75% Ge and 25% Zr", "family": "dipole layers between amorphous silica and largely crystalline hafnia", "design": {"dopant": "Zr", "codopant": "Ge", "share": 75}, "added_cations_1e14_per_cm2": {"Ge": 5.44, "Zr": 1.81}, "method": "Learned potentials made this structure. NEP89 quenched the two films, and PET-MAD relaxed them, and then, with every mass set to 25 u, melted the middle of the stack at 5000 K, held it at 3200 K for 4.5 ps, cooled it to 1400 K in 9 ps and then to 100 K, and relaxed it. r²SCAN at 500 eV (PAW, Γ point, dipole correction) then relaxed it for up to 12 steps, towards 0.12 eV/Å. Atoms tagged 0 stayed where the potentials put them, and those tagged 2 moved as one body. The undoped stacks' and crystalline oxides' values were calculated beforehand in the DFT code, with the same PAW files. A threshold shift is the vacuum step of a blank, which is the same stack with a layer of HfO₂, less this stack's.", "check_against_measurements": "This method missed its check: for six elements, differences between mean shifts were 0.32 V off, where 0.25 was allowed and predicting no change gives 0.44. That supports a large change's direction, and not its size. The other quantities are unchecked. No measured shift was compared for Ge. No measured shift was compared for Zr.", "limits": "There is no silicon channel, gate metal or fixed charge, and the layer was put at the interface by hand. The potentials have no explicit long-range electrostatics. PET-MAD's energies favour large dipoles more than r²SCAN's do, so it probably exaggerates differences between layers. The slab's free faces can set its gap. The melt's height is fixed by an assumed volume for each oxide, which the added thickness mostly repeats.", "note": "This is one small glass. Its step scatters from glass to glass by 0.6 to 1.2 V, depending on the layer, so only the mean of many is a prediction. A state's shares are as the DFT code divides it among the atoms, and another division would give other shares.", "zero_of_the_shifts": "The blank only adds HfO₂ to HfO₂, which should shift nothing, yet its vacuum step lies 0.26 ± 0.05 V from that of the stack with no layer, for an unknown cause. So the zero of these shifts is unsure by about that much, and those from the blank were mostly more negative than the measured ones. This layer's mean shift is negative from the blank and positive from the stack with no layer, so the calculation doesn't show which way it moves a threshold.", "threshold_shift_of_all_cells_V": {"mean": -0.076, "standard_error": 0.07, "cells": 124, "mean_from_the_stack_with_no_layer": 0.179}, "r2SCAN": {"vacuum_step_hafnia_less_silica_eV": -1.272, "slab_gap_eV": 4.045, "highest_filled_state_shares": {"O": 0.93, "Si": 0.0, "Hf": 0.07, "Zr": 0.0, "Ge": 0.0}, "lowest_empty_state_shares": {"O": 0.6, "Si": 0.05, "Hf": 0.1, "Zr": 0.06, "Ge": 0.2}, "threshold_shift_V": -0.552, "largest_force_left_eV_per_angstrom": 0.113, "dopants": {"Ge": {"effective_coordination_number": 3.97, "oxygen_bond_angstrom": 1.744, "share_of_its_oxygens_on_Si": 0.45, "share_of_its_oxygens_on_Hf": 0.35}, "Zr": {"effective_coordination_number": 4.31, "oxygen_bond_angstrom": 2.006, "share_of_its_oxygens_on_Si": 0.11, "share_of_its_oxygens_on_Hf": 0.78}}, "Si_O_Si_bridges": 43, "oxygens_on_one_Si": 10, "O_O_bonds": 0}, "structure_from_the_learned_potentials": {"cell_angstrom": [10.5, 10.5, 29.0], "elements": "O Si O O O O O O Si Si O O O Si O O O Si O O Si O O O Si Si O Si Si Si Si O O O O O O Si Si O Si O Si O O O O O Si Si O O O Si O O O Si O O Si O Si O O Si Si O O O O O Hf O O O Hf O O O O O O O O O Hf O Hf O O O O O O O Hf O O O O O Hf O Hf O O O Hf O Hf Hf Hf O O O Hf O Hf Hf O O O Hf Hf O Hf O Hf O O Hf O O O Hf O Hf Hf Hf O Hf O O O Zr Ge Ge Zr O O O Ge O Ge O O O O O O O O O O O Ge Ge", "tags": "110000110001111101010001101100011000100010010101110001001001010101101000212111222211222212122122111221111212222212121111211221222122111112122111111111111111111111111111", "positions_angstrom": [[9.699, 1.644, 12.836], [0.787, 1.087, 9.204], [7.84, 9.416, 5.608], [8.157, 5.403, 7.397], [1.144, 0.239, 5.854], [3.814, 4.537, 5.595], [6.797, 8.83, 10.186], [6.686, 0.881, 9.673], [5.002, 1.686, 6.13], [2.759, 5.348, 6.557], [5.724, 2.92, 5.384], [3.299, 0.432, 11.938], [4.396, 10.006, 9.722], [3.089, 9.954, 10.663], [8.494, 8.696, 12.287], [6.158, 7.346, 12.235], [7.448, 3.324, 8.905], [9.276, 5.224, 11.219], [1.737, 1.59, 7.976], [2.899, 8.444, 11.216], [8.158, 5.497, 5.769], [0.932, 2.723, 5.656], [3.029, 6.828, 5.976], [9.441, 5.042, 9.633], [9.907, 8.183, 11.684], [9.995, 9.21, 8.66], [9.929, 8.611, 10.134], [0.11, 2.572, 11.844], [6.322, 9.556, 6.174], [4.019, 7.942, 6.592], [8.679, 4.283, 8.447], [6.494, 2.18, 12.555], [9.918, 6.58, 11.741], [1.177, 5.092, 6.456], [6.14, 9.698, 7.791], [0.122, 8.522, 5.611], [1.604, 2.589, 12.426], [4.744, 5.787, 8.454], [5.435, 4.437, 5.838], [9.903, 0.354, 8.709], [5.262, 3.076, 11.961], [5.652, 0.36, 5.513], [0.051, 3.935, 6.234], [5.424, 5.799, 9.882], [9.838, 3.474, 7.629], [5.231, 2.897, 10.318], [8.956, 8.503, 7.647], [1.744, 0.05, 10.003], [2.192, 8.003, 12.635], [6.182, 2.305, 9.088], [4.578, 7.365, 8.028], [5.369, 8.294, 5.76], [9.338, 4.465, 5.28], [6.955, 8.69, 11.796], [8.583, 6.984, 5.369], [2.973, 9.179, 6.501], [0.215, 2.16, 10.288], [1.333, 9.26, 6.458], [5.412, 1.902, 7.675], [10.086, 4.076, 11.993], [9.041, 8.372, 6.025], [7.664, 0.905, 14.599], [1.845, 1.586, 6.357], [6.196, 9.926, 12.458], [5.596, 4.886, 7.401], [2.785, 1.623, 12.897], [5.978, 9.956, 9.351], [3.397, 1.702, 5.947], [0.68, 8.677, 12.537], [3.217, 5.222, 8.14], [0.969, 8.95, 8.015], [6.674, 5.241, 5.14], [6.502, 7.734, 23.434], [3.953, 2.832, 20.027], [10.458, 5.995, 23.807], [6.481, 0.946, 17.813], [7.452, 7.712, 19.846], [2.075, 3.867, 18.001], [2.4, 9.491, 23.854], [5.205, 9.483, 23.804], [2.719, 4.236, 22.03], [10.499, 4.247, 21.844], [6.452, 9.471, 19.516], [9.042, 2.301, 20.221], [2.401, 5.985, 23.848], [7.975, 0.737, 22.043], [6.501, 0.734, 23.43], [7.647, 9.488, 23.86], [0.229, 3.159, 17.133], [0.006, 0.738, 21.847], [7.709, 5.122, 11.514], [10.451, 2.498, 23.798], [2.725, 0.736, 22.039], [6.708, 9.208, 16.515], [5.256, 7.728, 21.846], [7.977, 7.741, 22.05], [2.989, 2.009, 18.444], [6.128, 3.899, 15.481], [3.619, 0.13, 18.765], [5.248, 4.233, 21.838], [2.395, 2.49, 23.849], [3.988, 2.36, 16.746], [7.336, 1.049, 19.588], [6.77, 5.795, 19.573], [5.156, 4.494, 19.639], [0.007, 7.752, 21.854], [8.95, 0.566, 18.424], [7.971, 4.242, 22.037], [3.839, 5.985, 22.321], [7.642, 2.487, 23.849], [9.089, 5.991, 22.334], [1.251, 4.24, 23.427], [1.722, 4.46, 19.931], [5.254, 0.73, 21.843], [4.169, 8.09, 18.387], [5.204, 5.979, 23.799], [5.316, 9.689, 17.788], [9.568, 1.688, 15.962], [10.472, 7.77, 19.647], [9.654, 7.432, 16.425], [5.2, 2.486, 23.796], [8.177, 6.182, 15.813], [0.661, 6.654, 15.385], [1.257, 7.741, 23.437], [1.252, 0.74, 23.432], [3.643, 5.603, 20.246], [3.84, 9.486, 22.326], [7.647, 5.984, 23.858], [9.085, 2.491, 22.324], [3.415, 9.66, 16.41], [10.457, 9.499, 23.818], [3.835, 2.487, 22.32], [9.002, 9.237, 20.321], [10.34, 4.227, 18.888], [1.046, 1.376, 17.818], [8.169, 0.078, 16.566], [9.058, 6.182, 20.299], [6.497, 4.235, 23.426], [0.182, 0.869, 19.688], [9.093, 9.491, 22.338], [2.726, 7.739, 22.042], [8.406, 4.311, 19.412], [8.493, 3.901, 17.327], [9.401, 9.242, 15.856], [1.225, 6.333, 19.941], [2.482, 8.939, 18.12], [7.726, 4.522, 15.816], [9.012, 2.139, 14.371], [1.735, 5.319, 14.543], [4.908, 4.779, 17.751], [8.729, 7.634, 18.313], [1.172, 9.551, 19.683], [6.259, 0.756, 13.542], [3.03, 8.688, 13.858], [3.424, 10.118, 14.754], [3.476, 4.883, 15.287], [5.25, 4.642, 12.354], [2.146, 6.422, 12.859], [6.765, 3.031, 19.603], [4.998, 0.405, 14.657], [0.772, 7.865, 17.735], [0.719, 3.784, 15.357], [2.364, 0.944, 14.305], [4.038, 2.614, 12.906], [8.504, 3.788, 14.388], [1.448, 2.314, 20.129], [6.128, 5.809, 11.463], [4.55, 3.952, 16.289]]}, "structure_after_r2SCAN": {"cell_angstrom": [10.5, 10.5, 29.0], "elements": "O Si O O O O O O Si Si O O O Si O O O Si O O Si O O O Si Si O Si Si Si Si O O O O O O Si Si O Si O Si O O O O O Si Si O O O Si O O O Si O O Si O Si O O Si Si O O O O O Hf O O O Hf O O O O O O O O O Hf O Hf O O O O O O O Hf O O O O O Hf O Hf O O O Hf O Hf Hf Hf O O O Hf O Hf Hf O O O Hf Hf O Hf O Hf O O Hf O O O Hf O Hf Hf Hf O Hf O O O Zr Ge Ge Zr O O O Ge O Ge O O O O O O O O O O O Ge Ge", "tags": "110000110001111101010001101100011000100010010101110001001001010101101000212111222211222212122122111221111212222212121111211221222122111112122111111111111111111111111111", "positions_angstrom": [[9.694, 1.667, 12.787], [0.782, 1.097, 9.201], [7.84, 9.416, 5.608], [8.157, 5.403, 7.397], [1.144, 0.239, 5.854], [3.814, 4.537, 5.595], [6.788, 8.834, 10.184], [6.694, 0.883, 9.669], [5.002, 1.686, 6.13], [2.759, 5.348, 6.557], [5.724, 2.92, 5.384], [3.353, 0.424, 11.918], [4.39, 10.022, 9.686], [3.094, 9.962, 10.642], [8.513, 8.788, 12.272], [6.246, 7.322, 12.231], [7.448, 3.324, 8.905], [9.262, 5.215, 11.222], [1.737, 1.59, 7.976], [2.895, 8.446, 11.164], [8.158, 5.497, 5.769], [0.932, 2.723, 5.656], [3.029, 6.828, 5.976], [9.428, 5.06, 9.63], [9.9, 8.196, 11.682], [9.995, 9.21, 8.66], [9.938, 8.596, 10.124], [0.122, 2.583, 11.807], [6.322, 9.556, 6.174], [4.019, 7.942, 6.592], [8.679, 4.283, 8.447], [6.482, 2.186, 12.54], [9.822, 6.597, 11.766], [1.177, 5.092, 6.456], [6.14, 9.698, 7.791], [0.122, 8.522, 5.611], [1.614, 2.529, 12.379], [4.744, 5.787, 8.454], [5.435, 4.437, 5.838], [9.903, 0.354, 8.709], [5.248, 3.08, 11.955], [5.652, 0.36, 5.513], [0.051, 3.935, 6.234], [5.433, 5.796, 9.878], [9.838, 3.474, 7.629], [5.22, 2.895, 10.309], [8.956, 8.503, 7.647], [1.74, 0.077, 10.016], [2.208, 7.984, 12.586], [6.18, 2.306, 9.089], [4.578, 7.365, 8.028], [5.369, 8.294, 5.76], [9.338, 4.465, 5.28], [6.972, 8.706, 11.793], [8.583, 6.984, 5.369], [2.973, 9.179, 6.501], [0.2, 2.197, 10.244], [1.333, 9.26, 6.458], [5.412, 1.902, 7.675], [10.145, 4.101, 11.966], [9.041, 8.372, 6.025], [7.707, 0.923, 14.567], [1.845, 1.586, 6.357], [6.183, 9.923, 12.454], [5.596, 4.886, 7.401], [2.803, 1.594, 12.882], [5.978, 9.962, 9.348], [3.397, 1.702, 5.947], [0.697, 8.657, 12.515], [3.217, 5.222, 8.14], [0.969, 8.95, 8.015], [6.674, 5.241, 5.14], [6.648, 7.666, 23.41], [4.069, 2.793, 19.97], [10.604, 5.928, 23.783], [6.598, 0.925, 17.811], [7.583, 7.665, 19.828], [2.186, 3.836, 17.973], [2.546, 9.424, 23.83], [5.351, 9.415, 23.779], [2.864, 4.168, 22.006], [10.645, 4.18, 21.82], [6.604, 9.428, 19.469], [9.185, 2.232, 20.2], [2.546, 5.918, 23.824], [8.12, 0.67, 22.019], [6.646, 0.667, 23.406], [7.792, 9.42, 23.836], [0.338, 3.15, 17.11], [0.151, 0.671, 21.823], [7.695, 5.021, 11.502], [10.596, 2.431, 23.774], [2.87, 0.669, 22.015], [6.805, 9.23, 16.434], [5.401, 7.661, 21.821], [8.123, 7.674, 22.025], [3.104, 1.984, 18.385], [6.232, 3.931, 15.446], [3.73, 0.101, 18.675], [5.394, 4.166, 21.814], [2.54, 2.423, 23.825], [4.105, 2.374, 16.691], [7.473, 0.994, 19.57], [6.906, 5.747, 19.583], [5.304, 4.441, 19.612], [0.153, 7.685, 21.83], [9.071, 0.522, 18.39], [8.117, 4.175, 22.013], [3.984, 5.918, 22.297], [7.787, 2.42, 23.825], [9.235, 5.924, 22.309], [1.397, 4.172, 23.403], [1.867, 4.397, 19.921], [5.4, 0.662, 21.818], [4.316, 8.072, 18.383], [5.349, 5.911, 23.775], [5.441, 9.671, 17.75], [9.649, 1.706, 15.913], [10.609, 7.697, 19.618], [9.772, 7.446, 16.399], [5.345, 2.419, 23.772], [8.296, 6.214, 15.756], [0.773, 6.708, 15.304], [1.402, 7.674, 23.413], [1.397, 0.672, 23.408], [3.793, 5.543, 20.232], [3.986, 9.419, 22.302], [7.792, 5.917, 23.834], [9.23, 2.424, 22.3], [3.508, 9.575, 16.354], [10.602, 9.432, 23.794], [3.981, 2.42, 22.295], [9.142, 9.166, 20.296], [10.462, 4.158, 18.889], [1.149, 1.355, 17.782], [8.269, 0.088, 16.531], [9.2, 6.132, 20.274], [6.642, 4.168, 23.402], [0.314, 0.815, 19.652], [9.239, 9.424, 22.314], [2.871, 7.671, 22.018], [8.541, 4.266, 19.409], [8.593, 3.934, 17.307], [9.534, 9.269, 15.865], [1.362, 6.266, 19.928], [2.613, 8.883, 18.092], [7.824, 4.559, 15.796], [9.046, 2.16, 14.338], [1.833, 5.339, 14.509], [5.041, 4.774, 17.732], [8.856, 7.575, 18.283], [1.297, 9.495, 19.643], [6.283, 0.762, 13.53], [3.076, 8.66, 13.793], [3.471, 10.074, 14.712], [3.576, 4.93, 15.284], [5.223, 4.649, 12.334], [2.175, 6.4, 12.783], [6.905, 2.979, 19.594], [5.021, 0.411, 14.639], [0.9, 7.795, 17.706], [0.807, 3.825, 15.347], [2.387, 0.891, 14.279], [4.025, 2.624, 12.905], [8.591, 3.816, 14.365], [1.594, 2.244, 20.093], [6.147, 5.789, 11.456], [4.657, 3.976, 16.26]]}, "run_times": ["melt and quench of 2 cells with the learned potential PET-MAD, 64 runs (168 atoms): 2,061 to 5,232 s each on 4 vCPUs (AMD EPYC, Intel Xeon).", "r²SCAN relaxation, 128 runs (168 atoms): 105 to 713 s each on 16 vCPUs (AMD EPYC, Intel Xeon).", "HSE06 single point, 3 runs (168 atoms): 410 to 518 s each on 16 vCPUs (AMD EPYC)."]}